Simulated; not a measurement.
{"formula": "In2O3", "space_group": "Ia-3", "property": "point defect", "of": {"defect": "Sb on In's site", "site": ["In", "8a", 0, 0, 0]}, "method": {"name": "HSE06 supercell at one k-point, with the atoms relaxed from where r²SCAN left them after a search in PBEsol, and corrected for its size, with r²SCAN's changes of energy in a larger supercell of 160 atoms", "program": "VASP 6.6.1, with our DFT code for the band gap and the permittivities, and pydefect 0.10.1 for the correction", "known_error": "This sort of defect wasn't checked systematically, but donors' levels deeper than 0.1 eV were 0.3 eV from measured ones on average, and anion vacancies' 0.5 eV; those tests had no larger supercell and no relaxation in the hybrid. This method failed a later check on impurities of many sorts, though it would have passed without the cases in Ge. It missed 11 of 52 measured levels, and we allowed at most a fifth. With each missed one put at a band edge, it was off by 17% of the gap on average, and a guess of mid-gap by 24%. That leaves out 54 more, which it hadn't settled or hadn't been run for. Of the 33 in hosts other than Ge it missed 2, and was off by 9%, against that guess's 24%."}, "notes": ["Only the nearest neighbours are listed, so longer bonds may be left out. An element's sites are numbered in the order in which the structure lists them.", "The remaining notes are on the crystal's structure and ground state.", "The gap of an oxide of Zn, Cd, In or tetravalent Sn in r²SCAN is often half the real one."], "caution": "Some of these results are doubtful; see the notes after them.", "values": {"host_band_gap_eV": 2.6, "stable_charges": [2, 1, 0], "further_charges_may_be_stable": true, "transition_levels": [{"charges": "+2/+1", "above_valence_band_eV": 2.5, "below_conduction_band_eV": 0.1, "kind": "shallow donor"}, {"charges": "+1/0", "above_valence_band_eV": 2.57, "below_conduction_band_eV": 0.03, "kind": "shallow donor"}]}, "structure": {"cell": {"a": 10.158}, "sites": [["In", "8a", 0, 0, 0], ["In", "24d", 0.2839, 0, 0.25], ["O", "48e", 0.0954, 0.1402, 0.6321]], "relaxed_in": "r²SCAN", "starting_structure": "a measured one from the Crystallography Open Database"}, "ground_state": {"method": "r²SCAN", "program": "our DFT code", "energy_above_hull_meV_per_atom": 0, "magnetic_order": "none"}, "notes_on_the_results": {"notes": ["Charges from +2 to 0 were calculated, in a supercell of 80 atoms whose images lie 10.2 Å apart. There, at one mean-value k-point, away from Γ, VASP relaxed 22 defect structures with PBEsol, and then, with r²SCAN, the best at each charge that the defect held. A relaxation stops, often at its first step in the second functional, once it is predicted to gain under 4 meV more in the first or 8 meV in the second, and that gain is counted. One that runs out of steps may have up to 50 meV left. The size correction (after Kumagai and Oba) uses a static permittivity of 10.5. Each of two sites of In had its own search through the charges. The numbers here are for the site In1, on which the defect costs least in r²SCAN, to within 0.05 eV, at a charge of +2.", "VASP then relaxed the perfect cell and two of the defect's structures in HSE06, on the same lattice. The perfect cell's atoms hardly moved. The valence-band top is the perfect cell's highest level, moved by r²SCAN's step from its k-point to the true top, and the gap of 2.6 eV is HSE06's by our DFT code.", "With r²SCAN, VASP also relaxed the states that are stable or nearly so in a larger supercell, of 160 atoms whose images lie 14.4 Å apart, and corrected them likewise. That changed their energies by −0.03 eV at +2. HSE06 wasn't run in that cell, and its energies at those charges are given the same changes.", "As the Fermi level rises through the gap, the defect's charge goes from +2 to +1, then 0. (+2/+1) is shallow: no deeper state of its electron was found, and a hydrogen-like model with a calculated band mass of 0.21 free-electron masses binds it by roughly 0.1 eV. (+1/0) is shallow: no deeper state of its electron was found, and a hydrogen-like model with a calculated band mass of 0.21 free-electron masses binds it by roughly 0.026 eV. No negative state was found to be stable in the gap.", "Counting from the valence-band top, the study from r²SCAN's energies, in the same gap, has (+2/+1) shallow, about 0.1 eV from the conduction-band bottom by a hydrogen-like model; (+1/0) shallow, about 0.026 eV from the conduction-band bottom by a hydrogen-like model.", "At a charge of +2, it has 6 O at 2.00 Å, where In had 6 O at 2.18 Å.", "In HSE06 some of the charge is in a band at a charge of +1, so that state is left out.", "The defect's own relaxation in HSE06 gained 0.01 eV at +2.", "No run was made at a negative charge, since the search stops where PBEsol shows no level of the defect's own for more electrons, so such a state isn't ruled out.", "The levels on the other site are only for information, and are from r²SCAN's energies in the first supercell, counted from HSE06's valence-band top. On In2 it costs 0.14 eV more in mid-gap, and has (+2/+1) shallow, about 0.1 eV from the conduction-band bottom by a hydrogen-like model; (+1/0) shallow, about 0.026 eV from the conduction-band bottom by a hydrogen-like model.", "These further numbers aren't settled. A state at a charge of +1 isn't counted, since some of the charge is in a band. If it is counted, then by HSE06's own states, at +2 and +1, (+2/+1) lies 0.17 eV inside the conduction band. The energy of so spread an electron depends on the cell. At its one k-point, the perfect crystal's lowest empty level lies 0.94 eV above the conduction-band bottom, and the electron gains up to 0.12 eV by exchange with itself.", "A shallow level's depth isn't the hybrid's own, since the model takes its mass and permittivity from the study in r²SCAN. HSE06 often makes so wide a gap too narrow, by a few tenths of an eV or, in the widest, by over 2 eV, so levels may lie further from one edge or both than is given, and one just inside the true gap may be missed.", "The functionals r²SCAN, HSE06 and DD-RSH-CAM agree that this defect can turn positive (a donor level), and that it is stable at a charge of +2, +1 and 0. A level counts here however deep it is, and needn't dope the crystal. Further charges may be stable in each. Of the levels that can be compared, (+2/+1) differs most: r²SCAN, HSE06 and DD-RSH-CAM make it shallow by the same hydrogen-like model, and differ by 1% of the gap. These results aren't independent: each hybrid starts from r²SCAN's structures and spins and tries no other charge, and r²SCAN takes HSE06's band edges.", "Across a series of dopants on In's site in this crystal, r²SCAN and HSE06 mostly agree on the trend of the levels that both give as values. Among 13 dopants, 40 pairs of those levels have the same charges and lie at least 5% of the gap apart in some functional, and both put 38 of these pairs in the same order. That leaves out any level that one of them doesn't settle, on which they may agree less. On whether a dopant can turn positive, negative, both or neither anywhere in the gap, they agree for 12 of the 14 whose stable charges both give. DD-RSH-CAM has too few of those levels to be compared."]}, "run_times": {"this_property": ["Our DFT code, r²SCAN single point (40 atoms, 3×3×3 k-mesh): 7 s on 4 vCPUs (AMD EPYC).", "Our DFT code, HSE06 single point with band energies (40 atoms, 3×3×3 k-mesh, bands at 4 k-points): 1.7 min on 32 vCPUs (AMD EPYC).", "Our DFT code, r²SCAN single point with band energies (40 atoms, 32 k-points, bands at 4 k-points): 18 s on 4 vCPUs (AMD EPYC).", "Our DFT code, r²SCAN DFPT Γ-point phonons, permittivity and Born charges with their ground state (40 atoms, 3×3×3 k-mesh, further k-points of its own for the field's response): 2.6 min on 16 vCPUs (AMD EPYC).", "pydefect, finite-size charge corrections, 21 runs: 2 to 3 s each on 4 vCPUs (Intel Xeon), summing to 52 s.", "Its runs, timed or not, include those on the perfect crystal, and the semilocal search for the defect's structures."]}}